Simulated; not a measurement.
{"formula": "SrRhCuSi2", "space_group": "I-4m2", "property": "plasma frequency and Fermi velocity", "method": {"name": "r²SCAN", "program": "The DFT code and BoltzTraP2 26.3.1", "known_error": "In our tests on 28 metals, its plasma frequencies missed the measured ones by 13% in the median and were mostly too high, most of all in the magnets Fe and FeSn, at 1.7 and 2.6 times the measured."}, "notes": ["BoltzTraP2 interpolated the bands from 210 irreducible k-points. The sums over the Fermi surface are at 300 K, without spin–orbit coupling. The plasma frequency is Drude's, unscreened. All electrons are taken to have one mean free path λ, which isn't calculated. Correlations that make electrons heavier are left out."], "values": {"plasma_frequency_eV": 5.01, "rms_fermi_velocity_1e5_m_per_s": 5.53, "resistivity_times_mean_free_path_1e-16_ohm_m2": 11.7, "lowest_plasma_frequency_eV": 5.01, "highest_plasma_frequency_eV": 5.02, "resistivity_times_mean_free_path_along_best_axis_1e-16_ohm_m2": 11.0, "resistivity_times_mean_free_path_along_worst_axis_1e-16_ohm_m2": 13.3}, "structure": {"cell": {"a": 4.165, "c": 10.149}, "sites": [["Sr", "2a", 0, 0, 0], ["Rh", "2c", 0, 0.5, 0.25], ["Cu", "2d", 0, 0.5, 0.75], ["Si", "4e", 0, 0, 0.3692]], "relaxed_in": "r²SCAN", "starting_structure": "a calculated one from the Alexandria database"}, "ground_state": {"method": "r²SCAN", "program": "dft", "energy_above_hull_meV_per_atom": 95, "magnetic_order": "none"}, "notes_on_the_results": {"notes": ["The plasma frequency is 5.01 eV in the ab plane and 5.02 along c, with a root mean square of 5.01. On their own k-mesh, these sums have 0.55 states per eV and atom at the Fermi level.", "The resistivity times λ is 11.0 × 10⁻¹⁶ Ω m² in the ab plane and 13.3 along c, with a harmonic mean of 11.7."]}, "run_times": {"this_property": ["r²SCAN single point with band energies, 3 runs (5 atoms, 512 k-points): from 13 s (bands at 89 k-points) to 22 s (bands at 320 k-points) on 4 vCPUs (AMD EPYC), summing to 54 s.", "BoltzTraP2, band interpolation and Boltzmann transport, 2 runs (5 atoms, 4 bands): 8 s (210 irreducible k-points) and 10 s (89 irreducible k-points) on 4 vCPUs.", "Together these used 4.8 vCPU-minutes."]}}